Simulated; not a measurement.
{"formula": "C5H6O2", "space_group": "P2_12_12_1", "property": "effective masses", "method": {"name": "r²SCAN+rVV10 without spin–orbit coupling or phonons, as the bare bands' conductivity masses, averaged over each edge's carriers at 300 K", "program": "The DFT code and BoltzTraP2 26.3.1"}, "notes": ["A carrier's mass is the harmonic mean over directions.", "The distance to the next band is the least at one k-point, among the states within 0.1 eV of the edge.", "Coordinates of k are in the reciprocal axes of the conventional cell.", "The remaining notes are on the crystal's structure and ground state.", "In a crystal of molecules, the gap in r²SCAN+rVV10 was typically 35 to 45% narrower than by G₀W₀ in our tests."], "caution": "Some of these results are doubtful; see the notes after them.", "values": {"electron_mass_mₑ": 2.4, "electron_masses_by_direction_mₑ": {"along a": 1.8, "along c": 2.6, "along b": 3.1}, "electron_density_of_states_mass_mₑ": 2.4, "effective_density_of_conduction_states_at_300_K_per_cm3": 9.3e+19, "conduction_bottom_at": "Γ", "distance_to_the_next_conduction_band_eV": 0.11, "hole_mass_mₑ": 11, "hole_masses_by_direction_mₑ": {"along a": 7.1, "along b": 11, "along c": 26}, "hole_density_of_states_mass_mₑ": 15, "effective_density_of_valence_states_at_300_K_per_cm3": 1.4e+21, "valence_top_at": "near k = (0.25, 0, 0)", "distance_to_the_next_valence_band_eV": 0.0}, "structure": {"cell": {"a": 5.055, "b": 8.725, "c": 9.826}, "sites": [["C", "4a", 0.0047, 0.0688, 0.4936], ["C", "4a", 0.0082, 0.8903, 0.3208], ["C", "4a", 0.1291, 0.0184, 0.3668], ["C", "4a", 0.2166, 0.3434, 0.0901], ["C", "4a", 0.2153, 0.4596, 0.9731], ["H", "4a", 0.0646, 0.8292, 0.2293], ["H", "4a", 0.1134, 0.8179, 0.8647], ["H", "4a", 0.0994, 0.4769, 0.4632], ["H", "4a", 0.0976, 0.6537, 0.6473], ["H", "4a", 0.1749, 0.4076, 0.8739], ["H", "4a", 0.1938, 0.2253, 0.0546], ["O", "4a", 0.0773, 0.1817, 0.5587], ["O", "4a", 0.1689, 0.9069, 0.8091]], "relaxed_in": "r²SCAN+rVV10", "starting_structure": "a measured one from the Crystallography Open Database"}, "ground_state": {"method": "r²SCAN+rVV10", "program": "dft", "energy_above_hull_meV_per_atom": 209, "magnetic_order": "none"}, "notes_on_the_results": {"notes": ["The remaining notes are on the crystal's structure and ground state.", "Its volume ends 9% smaller than in the measured structure from which it began. The calculation leaves out thermal and zero-point expansion."], "on_the_method": {"known_error": "We have no test on crystals of molecules or on bands as narrow as its holes', whose masses depend strongly on the functional, and whose real carriers often hop as small polarons."}}, "run_times": {"this_property": ["r²SCAN+rVV10 single point with band energies, 7 runs (52 atoms, 24 k-points): from 7 s (bands at 1 k-point) to 67 s (bands at 320 k-points) on 16 vCPUs (Intel Xeon), summing to 4.1 min.", "BoltzTraP2, band interpolation and Boltzmann transport (52 atoms, 9 bands, 381 irreducible k-points): 12 s on 4 vCPUs (AMD EPYC).", "Together these used 66 vCPU-minutes."]}}